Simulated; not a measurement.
{"formula": "Ti2In0.25Al0.75N", "space_group": "P6_3/mmc", "property": "random alloy", "of": {"alloy": "Ti2In1-xAlxN", "x": 0.75}, "method": {"name": "r²SCAN on a special quasirandom cell of 64 atoms, at 0 K and without the entropy of mixing", "program": "The DFT code, and icet 4.0 for the arrangement", "known_error": "We have no test on such alloys, and in our tests on eight alloys of two metals, the mixing energy missed the measured or fitted one by 17 meV per atom on average, and by 48 in Cu–Au."}, "notes": ["Neither end member was found to have moments, and the cell was calculated without spin.", "The cell holds only 4 In atoms, so it is a rough stand-in for a random alloy.", "The distances are means over each shared site's 12 nearest atoms.", "Our list of phases has no other structure of this formula, so none was compared."], "structure": {"cell": {"a": 2.998, "c": 13.741}, "sites": [["Ti", "4f", "1/3", "2/3", 0.584], [{"In": 0.25, "Al": 0.75}, "2c", "1/3", "2/3", 0.25], ["N", "2a", 0, 0, 0]], "relaxed_in": "r²SCAN", "starting_structure": "one between the relaxed Ti2InN and Ti2AlN, both begun in the structure of Ti2InN, which is a calculated one from the Materials Project"}, "values": {"mixing_energy_meV_per_atom": 5.2, "interaction_parameter_eV_per_shared_site": 0.112, "formation_energy_eV_per_atom": -1.264, "density_g_per_cm3": 4.93, "volume_Å3_per_atom": 13.37, "volume_above_vegards_law_percent": 0.1, "mean_nearest_neighbour_distances_Å": {"Ti–In": 2.89, "Ti–Al": 2.85, "In–In": 3.06, "In–Al": 3.02, "Al–Al": 2.98}}, "ground_state": {"method": "r²SCAN", "program": "dft", "energy_above_hull_meV_per_atom": 5}, "notes_on_the_results": {"notes": ["The mixing energy takes the end members on the cell's own k-points, and would be 5.3 meV per atom with them on their usual meshes. In our tests on small cells of metals, the k-points left errors of up to 4 meV per atom in the mixing energy.", "The structure is the supercell's average, in Ti2InN's symmetry, and the atoms lie up to 0.08 Å from its sites. A learned potential took the relaxation's first steps, and DFT finished it.", "The formation energy is relative to ω-Ti (lower in r²SCAN than its usual form), fcc Al, tetragonal In and N₂ molecules."]}, "run_times": {"this_property": ["r²SCAN single point, 18 runs: from 5 s (8 atoms, 432 k-points, light settings) to 65 s (8 atoms, 960 k-points) on 4 vCPUs, summing to 4.6 min.", "r²SCAN single point (64 atoms, 120 k-points): 2.8 min on 16 vCPUs (AMD EPYC).", "r²SCAN relaxation, 3 runs (8 atoms): from 13 s (441 k-points, 7 steps) to 53 s (1,024 k-points, 5 steps) on 4 vCPUs, summing to 92 s.", "r²SCAN relaxation, 2 runs (4 steps): 9 s (8 atoms, 1,156 k-points) and 3.2 min (64 atoms, 60 k-points) on 16 vCPUs (AMD EPYC).", "r²SCAN single point with band energies, 2 runs (8 atoms, 507 k-points): 13 s (bands at 164 k-points) and 16 s (bands at 174 k-points) on 4 vCPUs.", "The learned potential PET-MAD, first guess at the structure, which DFT may not use (8 atoms): 10 s on 4 vCPUs (Intel Xeon).", "The learned potential PET-MAD, relaxations of the shaken end members, with the choice of their supercell, 2 runs: 28 s (64 atoms) and 36 s (120 atoms) on 4 vCPUs (AMD EPYC).", "HSE06 single point with band energies, 2 runs (8 atoms, 162 k-points, bands at 8 k-points): 64 to 86 s each on 16 vCPUs (AMD EPYC).", "icet and the learned potential PET-MAD, search for a special quasirandom structure, and its relaxation to start DFT from (64 atoms): 23 s on 4 vCPUs (Intel Xeon).", "Together these used 2.8 vCPU-hours.", "Its runs, timed or not, include those on its pure end members."]}}